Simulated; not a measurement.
{"fragment": "SiH3SiH2", "formula": "Si2H5", "covered_by": "F*, 21 in the cell, or 16.9 a nm²", "face": "tetragonal WSi₂(112)", "about": "Part of a network of reactions for the thermal atomic layer deposition of WSi2 on itself. The slab was cut from the crystal at rev-vdW-DF2's lattice (a = 3.226, c = 7.858 Å), and is 8.4 Å thick, with its lowest 57% of atoms held and Si outermost. In rev-vdW-DF2 it had the lowest surface energy of 19 endings of 9 low-index faces that aren't polar, each in its smallest cell, at chemical potentials midway between those of the film's equilibria with its two neighbouring solids. In rev-vdW-DF2's tests of this slab with Cl, CO and an adatom, a finer k-mesh than the energies' moved an energy of adsorption by up to 0.005 eV (0.3%), a wider cell (where the site was the same) by 0.04 eV (2.4%), and more held layers by 0.09 eV (5.5%), where the percentages are of those energies' mean size. Its outer atoms shift off their symmetric places, in patterns that lie within 0.02 eV a cell of one another. The film is taken to be this form of the crystal, though it may grow in another, or be amorphous.", "method": "Plane-wave PAW DFT in our DFT code. rev-vdW-DF2 made the structures and vibrations, from starts that learned potentials proposed, and r²SCAN+rVV10, optB88-vdW and RPBE are single points on those structures. optB88-vdW is close kin to rev-vdW-DF2, so their agreement shows little. RPBE has no dispersion, so it binds large fragments too weakly, to the slab and to each other. A star marks what is adsorbed. Energies are electronic, with no zero-point energy unless they say so. PET-MAD ran with D3 dispersion. The slab is W24Si60, with its lowest 48 atoms held, in a cell of 1.24 nm² by 27.5 Å, with a dipole correction. Its k-mesh is 2×2 shifted for structures and 3×3 for energies, which are extrapolated from a Gaussian smearing of 0.2 eV. Each energy had a search for lower electronic states. rev-vdW-DF2's also tested for a magnet, and the other methods have spin only where it found one. In a bond or a structure the slab's atoms are marked (s) and the layer's (l), and z is from the slab's highest atom under the layer alone. Atoms count as bonded within 1.22 times the sum of their covalent radii plus 0.1 Å, and hollows of different stacking aren't told apart. Wavenumbers are with the slab held still, so by the reduced mass the stretch of a bond to one of its atoms is too low, by up to about half where that atom is much the lighter. The layer is held still too, so the stretch of a heavy atom's bond to one of its light atoms can be several times too low. The layer's copies are spectators, and whatever the equation names is added to them. Every structure has that same count, which stay whole on the slab but are arranged anew, and its energy is taken against the layer alone, as its own search arranged it, which needn't be the lowest way. What is added can squeeze the spectators into the rest of a small cell, which can cost more than on a wide face at this coverage. Only a metal atom that is added, bare or in a complex, may bond to spectators, and not if one of its ligands is their like. Any other bond to one counts as another species, and so as another step. Whether such a layer would form, or last at a process's temperature, isn't tested here.", "the_layer_alone_in_rev-vdW-DF2": {"copies_by_their_bonds": {"F to 1 Si": 13, "F to 1 Si and 1 W": 4, "F to 2 Si": 4}, "it_rebuilds_the_face": "It moves atoms of the slab by up to about 1.4 Å."}, "known_errors": ["Against 9 binding energies of H, O and small molecules on Ru, Rh and Ir, derived from measurements, the mean absolute error was 0.33 eV (29% of the mean size) in rev-vdW-DF2, 0.49 (43%) in r²SCAN+rVV10, 0.33 (29%) in optB88-vdW and 0.29 (25%) in RPBE. In rev-vdW-DF2, all of them were too strong. RPBE's error is mostly that of NH₃ and two alkanes, which it binds too weakly or not at all. In rev-vdW-DF2, 7 differences between them of over 0.2 eV (0.61 on average) were 25% off, and 100% had the right sign. So rev-vdW-DF2 missed our pass mark (0.2 eV and 25%, with differences under 50% off and 85% right in sign). Trends between faces are barely tested. No measured case had a halogen, a precursor or a large ligand, or was on Mo or a compound.", "That check is of clean faces. Among spectators only two values were checked, water's binding among O on Ru and CO's barrier to burning among O on Rh (with 0.44 of a layer, against the measured 0.5), and the mean absolute error was 0.18 eV (20% of the mean size) in rev-vdW-DF2, 0.33 (37%) in r²SCAN+rVV10, 0.18 (21%) in optB88-vdW and 0.27 (30%) in RPBE. These are too few for a pass.", "A lower arrangement may exist. A fragment that is no step's reactant has seldom had such a start.", "Of 161 random states and tops on covered faces, a search twice as long from another seed found one lower by over 0.1 eV for 29 (18%), by 1.12 eV at most, and only a higher one for 25. It found one for 1 of the 2 that had none.", "In 14 random cases with no spin in the narrower cells, VASP's r²SCAN+rVV10 gave the saddles' heights over their two ends within 0.008 eV of this program's on average (1.0% of their mean size), and 0.04 eV at worst."], "search": "The learned potential PET-MAD relaxed 124 starts, and then 96 changes to the lowest. Some were set aside, as one of the slab's atoms left its site (38 starts); it bonded to a spectator (15 starts); a spectator rose out of contact with the slab (11 starts). Another learned potential relaxed the lowest again. DFT relaxed 3 of the proposed structures.", "reaction": "2 SiH4(g) → SiH3SiH2* + 1.5 H2(g)", "its_energy_eV": {"covered": {"rev-vdW-DF2": 0.49, "r²SCAN+rVV10": 0.43, "optB88-vdW": 0.38, "RPBE": 1.61, "range": "1.23 eV, 169% of their mean size (0.11 eV without RPBE)", "signs": "agree"}, "clean": {"rev-vdW-DF2": -0.96, "r²SCAN+rVV10": -1.01, "optB88-vdW": -0.98, "RPBE": -0.41}}, "rise_from_the_clean_face_eV": {"rev-vdW-DF2": 1.45, "r²SCAN+rVV10": 1.44, "optB88-vdW": 1.35, "RPBE": 2.02, "range": "0.67 eV, 43% of their mean size (0.10 eV without RPBE)", "signs": "agree"}, "in_rev-vdW-DF2": {"bonded": "Si to 1 Si", "bonded_on_the_clean_face": "Si to 1 Si", "bonds_to_the_slab_Å": {"Si1–Si(s)": [2.42]}, "own_bonds_Å": {"Si1–H2": 1.49, "Si1–H3": 1.49, "Si1–Si4": 2.35, "Si4–H5": 1.5, "Si4–H6": 1.49, "Si4–H7": 1.49}, "bader_charge_e": 0.36, "bader_charges_e": {"Si1": 1.36, "H2": -0.61, "H3": -0.61, "Si4": 2.1, "H5": -0.64, "H6": -0.63, "H7": -0.62}, "work_function_eV": {"the_layer_alone": 6.66, "with_it": 6.27}, "wavenumbers_cm-1": "55 81 129 134 190 243 352 423 491 511 683 713 831 888 914 919 2140 2153 2183 2191 2206", "to_the_nearest_spectators_Å": ["H7–F(l) 2.73", "Si4–F(l) 3.00", "Si1–F(l) 3.08"], "structure_Å": "Si1 0.00 0.00 1.71; H2 1.23 -0.75 2.07; H3 -1.17 -0.91 1.85; Si4 -0.35 1.81 3.17; H5 -0.47 1.12 4.50; H6 0.79 2.76 3.21; H7 -1.63 2.50 2.86; Si(s) 0.03 0.42 -0.68; F(l) -3.08 3.43 0.75; F(l) -0.16 3.41 0.64; F(l) -1.45 1.68 -0.42"}, "notes_on_the_results": {"doubts": ["SiH3SiH2*, with the layer, moves an atom of the slab by about 1.19 Å, so it doesn't simply lie on the face as that was cut."]}, "run_times": ["a search for a fragment's layers with the learned potential PET-MAD (113 atoms): 4,293 s on 16 vCPUs (AMD EPYC).", "anneals by molecular dynamics, and relaxations with a learned potential, and not DFT (105 atoms): 107 s on one shared H100.", "relaxations with a learned potential, and not DFT, 2 runs (105 to 112 atoms): 2 s each on one shared H100.", "rev-vdW-DF2 relaxation of a slab in our DFT code, 8 runs (105 to 112 atoms): 83 to 313 s each on 16 vCPUs (AMD EPYC, Intel Xeon).", "rev-vdW-DF2 single point on a slab in our DFT code, with a search for lower electronic states, 6 runs (105 to 112 atoms): 25 to 1,048 s each on 16 vCPUs (AMD EPYC, Intel Xeon).", "a search for a fragment's poses with the learned potential PET-MAD (91 atoms): 154 s on 16 vCPUs (AMD EPYC).", "a search for a fragment's poses among spectators with the learned potential PET-MAD (112 atoms): 1,108 s on 16 vCPUs (AMD EPYC).", "r²SCAN+rVV10 single point on a slab in our DFT code, with a search for lower electronic states, 3 runs (105 to 112 atoms): 136 to 225 s each on 16 vCPUs (AMD EPYC, Intel Xeon).", "optB88-vdW single point on a slab in our DFT code, with a search for lower electronic states, 3 runs (105 to 112 atoms): 35 to 119 s each on 16 vCPUs (AMD EPYC, Intel Xeon).", "RPBE single point on a slab in our DFT code, with a search for lower electronic states, 3 runs (105 to 112 atoms): 44 to 54 s each on 16 vCPUs (Intel Xeon).", "rev-vdW-DF2 force constants of an adsorbate by finite differences in our DFT code, 2 runs (112 atoms): 307 to 448 s each on 16 vCPUs (Intel Xeon)."]}